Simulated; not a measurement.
{"formula": "BaAs2Se4", "space_group": "Cc", "property": "band gap", "method": {"name": "HSE06, without phonons or spin–orbit coupling, but for the values that name the coupling", "program": "dft", "known_error": "In our tests on 150 semiconductors to which it gave 1 to 4 eV, HSE06 missed the measured gap by 0.3 eV on average, and was up to about 1 eV too narrow in ionic ones."}, "notes": ["Coordinates of k are in the reciprocal axes of the conventional cell."], "caution": "The crystal's structure or ground state is in some doubt; see the notes after the results.", "values": {"band_gap_eV": 1.89, "gap_type": "indirect", "valence_top_at": "Γ", "conduction_bottom_at": "zone-boundary point k = (0, 1, 0)", "least_direct_gap_eV": 2.03, "least_direct_gap_at": "Γ", "band_gap_with_spin_orbit_eV": 1.87}, "structure": {"cell": {"a": 9.748, "b": 9.228, "c": 9.772, "beta": 114.35}, "sites": [["Ba", "4a", 0, 0.1922, 0], ["As", "4a", 0.065, 0.4762, 0.776], ["As", "4a", 0.3948, 0.2715, 0.9657], ["Se", "4a", 0.078, 0.1268, 0.6877], ["Se", "4a", 0.0745, 0.2751, 0.3534], ["Se", "4a", 0.258, 0.4645, 0.1979], ["Se", "4a", 0.3431, 0.0264, 0.035]], "relaxed_in": "r²SCAN+rVV10", "starting_structure": "a calculated one from the Alexandria database"}, "ground_state": {"method": "r²SCAN+rVV10", "program": "dft", "energy_above_hull_meV_per_atom": 76, "band_gap_eV": 1.44, "magnetic_order": "none"}, "notes_on_the_results": {"notes": ["The gap with spin–orbit coupling is HSE06's, less the 0.02 eV that the coupling takes from the gap in r²SCAN on this structure.", "The remaining notes are on the crystal's structure and ground state.", "The crystal's relaxation moved far from the starting structure."]}, "run_times": {"this_property": ["HSE06 single point with band energies (14 atoms, 45 k-points, bands at 8 k-points): 54 s on 16 vCPUs (AMD EPYC).", "r²SCAN single point, 2 runs (14 atoms): 18 s (30 k-points) and 30 s (96 k-points) on 4 vCPUs.", "r²SCAN single point with band energies (14 atoms, 30 k-points, bands at 72 k-points): 22 s on 16 vCPUs (AMD EPYC).", "r²SCAN single point with band energies, 2 runs (14 atoms, 30 k-points): 30 s (bands at 20 k-points) and 30 s (bands at 15 k-points) on 4 vCPUs (AMD EPYC).", "r²SCAN+SOC single point with band energies (14 atoms, 30 k-points, with a search for the band edges over many further k-points): 99 s on 16 vCPUs (AMD EPYC).", "Together these used 54 vCPU-minutes.", "Of these, the runs added for a study of the band edges with spin–orbit coupling (methods run: r²SCAN, r²SCAN+SOC) used 39 vCPU-minutes.", "A calculation may also rest on runs that weren't added for it."]}}